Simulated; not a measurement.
{"formula": "BaCoF4", "space_group": "Cmc2_1", "property": "a calculation that gave no result", "of": "the electronic and static permittivities, Born charges and optical vibrations at Γ", "method": {"name": "the dielectric response, starting from the crystal as relaxed in r²SCAN0", "program": "our DFT code", "in_general": "Perturbation theory gives the electronic permittivity and, except in most magnets, the Born charges. Where it can't take the ground state's functional, another stands in. Harmonic vibrations give the ions' part. Against measurements, r²SCAN's electronic permittivity was typically 5% off (HSE06's 2%), at worst 31% high or 66% low, and the top frequency 3%. Across 120 crystals, r²SCAN's static permittivity was typically 4% off below 20, and 21% above. Our DFT code gives the electrons' response and force constants. A repeat uses VASP. Our own scripts take slopes where runs give only forces or Berry phases, impose symmetry and sum rules, find the modes, and apply Gonze and Lee's formulas."}, "notes": ["Its times may leave out other runs that it had begun."], "structure": {"cell": {"a": 4.172, "b": 14.519, "c": 5.854}, "sites": [["Ba", "4a", 0, 0.1472, 0], ["Co", "4a", 0, 0.4127, 0.0433], ["F", "4a", 0, 0.0783, 0.5525], ["F", "4a", 0, 0.3002, 0.2403], ["F", "4a", 0, 0.3343, 0.7669], ["F", "4a", 0, 0.4712, 0.3614]], "relaxed_in": "r²SCAN0", "starting_structure": "a measured one from the Crystallography Open Database"}, "notes_on_the_results": {"notes": ["The electrons settled in another state."]}, "run_times": {"this_calculation": ["Our DFT code, r²SCAN single point (24 atoms, 24 k-points, spin-polarised): 33 s on 4 vCPUs (Intel Xeon).", "Our DFT code, r²SCAN single point (24 atoms, 120 k-points, spin-polarised): 2.8 min on 16 vCPUs (Intel Xeon).", "Our DFT code, r²SCAN relaxation (24 atoms, 24 k-points, spin-polarised, 7 steps): 17 s on 16 vCPUs (AMD EPYC).", "Our DFT code, r²SCAN single point with band energies, 2 runs (24 atoms, 120 k-points, spin-polarised): 34 s (bands at 29 k-points) and 43 s (bands at 85 k-points) on 16 vCPUs (AMD EPYC).", "Our DFT code, r²SCAN single point with Berry-phase polarisation (24 atoms, 80 k-points, spin-polarised): 2.2 min on 16 vCPUs (AMD EPYC).", "Together these used 1.8 vCPU-hours."]}}